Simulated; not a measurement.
{"material": "Li(110) on N-ended Ti₃AlN(001) (antiperovskite structure)", "family": "metal films on conducting carbides and nitrides", "design": {"metal": "Li(110)", "substrate": "Ti3AlN(001):N"}, "interface": "Li(110) on N-ended Ti₃AlN(001) (antiperovskite structure)", "metal_structure": "bcc", "model": "A clean film on a clean face, at 0 K. It is strained to a common cell with at least six of its atoms to a layer, and never to a smaller one or a multiple of that, even where the two lattices match, so it usually meets the face at many different sites. The work of adhesion is the work to part them, or twice the metal's surface energy if that is less. The contact angle follows from it by the Young–Dupré equation.", "method": "r²SCAN+rVV10 with PAW at 450 eV, in the DFT code. The learned potential PET-MAD searched for the face's reconstruction and the film's placing, and DFT relaxed the lowest that it found, with the ceramic's lower half held and the film's outer layers rigid. There is no dipole correction. Each material's crystal and surface energy, and an insulator's band edges, were calculated once beforehand, and aren't among this design's timed runs.", "check_against_measurements": {"summary": "The work of adhesion was compared with published wetting, mostly read at second hand (Samsonov 1980, Xiao 1996, Nicholas 1998, Frage 2002, and others). Nearly all is of liquid drops, whose works were divided by 0.78, the median ratio of the liquids' measured tensions to the calculated surface energies. Only six pairs on these crystals were scored, too few for a verdict. Changes between Ag, Cu, Co and Ni on TiN were 0.89 J/m² off, against 1.68 for predicting none. The one change of substrate was 2.7 J/m² off, against a single doubtful angle for Co on ZrN, so the least change is supported only for a change of metal. On TiN and TiC, Ag, Cu, Co and Sn came out 0.5 to 1.2 J/m² too high. Pairs that reacted in the laboratory or were disputed were left out, though some are allowed here, such as Co on TiC. The angle was not scored, and the height is unchecked. Those six are all on the rock salt structure. Two that were found later, Cu on Mo₂C and Ag on Ti₂SnC, were missed by 0.1 and 0.2 J/m². The second was calculated to wet fully, so its value is just twice silver's surface energy. The other structures are unchecked, as are films of Sb, Bi and compounds.", "properties": {"work of adhesion": {"bar": "missed, with an error in a change of 1.30 J/m² where at most 0.45 was allowed, on 4 independent changes where 8 were needed", "least_change_taken_as_resolved": "1.5 J/m²"}}}, "warnings": ["This face's ending names its highest atoms, or an ionic crystal's highest cation, which needn't make up its whole outer plane."], "caution": "Some of these results are doubtful; see the notes after them.", "work_of_adhesion_J_per_m2": 1.1, "work_to_part_J_per_m2": 1.75, "work_to_part_before_sides_relax_J_per_m2": 1.91, "work_to_part_by_PET_MAD_J_per_m2": 1.56, "given_back_as_sides_relax_J_per_m2": {"film": 0.11, "ceramic": 0.05}, "contact_angle_degrees": 0, "metal_surface_energy_J_per_m2": 0.55, "ceramic_surface_energy_mean_of_both_faces_J_per_m2": 2.02, "first_layer_above_highest_ceramic_atom_angstrom": 2.05, "first_layer_to_nearest_ceramic_atom": {"Li–Ti": {"least_angstrom": 2.94, "mean_angstrom": 3.04, "film_atoms": 10, "film_atoms_near_the_least": 10, "near_means_within_angstrom": 0.35}, "Li–Al": {"least_angstrom": 4.31, "mean_angstrom": 4.67, "film_atoms": 10, "film_atoms_near_the_least": 5, "near_means_within_angstrom": 0.35}, "Li–N": {"least_angstrom": 1.93, "mean_angstrom": 2.76, "film_atoms": 10, "film_atoms_near_the_least": 5, "near_means_within_angstrom": 0.35}}, "in_the_top_angstrom_of_a_cell_of_the_bare_face": "1 N and 2 Ti", "area_angstrom2": 84.2, "film_principal_strains": [0.0103, -0.0229], "angle_as_laid_between_film_shortest_in_plane_bond_and_face_shortest_repeat_degrees": 15.9, "k_mesh": [5, 2, 1], "crystals": ["Ti₃AlN is indexed in Pm-3m, with a = 4.105 Å, as DFT relaxed it. It started from the Materials Project's entry mp-10675, which PET-MAD relaxed first."], "structure_relaxed_by_PET_MAD": {"cell_angstrom": [[4.105, 4.105, 0.0], [-8.209, 12.314, 0.0], [0.0, 0.0, 26.744]], "elements": ["Ti", "Ti", "Ti", "Ti", "Ti", "Al", "Al", "Al", "Al", "Al", "Ti", "Ti", "Ti", "Ti", "Ti", "Ti", "Ti", "Ti", "Ti", "Ti", "N", "N", "N", "N", "N", "Ti", "Ti", "Ti", "Ti", "Ti", "Al", "Al", "Al", "Al", "Al", "Ti", "Ti", "Ti", "Ti", "Ti", "Ti", "Ti", "Ti", "Ti", "Ti", "N", "N", "N", "N", "N", "Li", "Li", "Li", "Li", "Li", "Li", "Li", "Li", "Li", "Li", "Li", "Li", "Li", "Li", "Li", "Li", "Li", "Li", "Li", "Li", "Li", "Li", "Li", "Li", "Li", "Li", "Li", "Li", "Li", "Li", "Li", "Li", "Li", "Li", "Li", "Li", "Li", "Li", "Li", "Li"], "positions_angstrom": [[-2.052, 10.262, 5.5], [-6.157, 10.262, 5.5], [2.052, 2.053, 5.5], [2.052, 6.157, 5.5], [-2.052, 6.157, 5.5], [-4.104, 8.21, 5.521], [-4.104, 12.315, 5.521], [0.0, 0.001, 5.521], [0.0, 4.105, 5.521], [0.0, 8.21, 5.521], [-2.052, 8.209, 7.528], [-2.052, 12.314, 7.528], [-6.157, 12.314, 7.528], [2.052, 4.105, 7.528], [-2.052, 4.105, 7.528], [-4.105, 10.262, 7.528], [-4.105, 14.366, 7.528], [-0.0, 2.052, 7.528], [0.0, 6.157, 7.528], [-4.105, 6.157, 7.528], [-2.052, 10.262, 7.528], [-6.157, 10.262, 7.528], [2.052, 2.052, 7.528], [2.052, 6.157, 7.528], [-2.052, 6.157, 7.528], [-2.051, 10.265, 9.601], [-6.155, 10.25, 9.599], [2.057, 2.043, 9.591], [2.053, 6.173, 9.59], [-2.048, 6.168, 9.6], [-4.1, 8.212, 9.64], [-4.105, 12.306, 9.636], [0.004, -0.004, 9.625], [0.004, 4.116, 9.626], [0.007, 8.223, 9.637], [-2.04, 8.218, 11.616], [-2.057, 12.305, 11.617], [-6.171, 12.298, 11.602], [2.057, 4.109, 11.566], [-2.028, 4.121, 11.609], [-4.11, 10.251, 11.621], [-4.114, 14.349, 11.599], [0.006, 2.053, 11.573], [0.016, 6.175, 11.601], [-4.093, 6.166, 11.621], [-2.049, 10.265, 11.773], [-6.165, 10.25, 11.767], [-6.159, 14.363, 11.754], [2.066, 6.17, 11.751], [-2.038, 6.172, 11.77], [0.016, 12.323, 14.024], [-2.056, 10.273, 13.773], [2.122, 10.295, 13.767], [-2.104, 14.322, 13.763], [-0.06, 16.376, 14.009], [-6.107, 18.539, 13.735], [-4.208, 16.376, 13.972], [-2.087, 18.425, 13.737], [-8.154, 20.582, 13.999], [-3.966, 20.573, 13.99], [2.05, 12.582, 16.245], [0.334, 10.245, 16.261], [0.067, 6.381, 16.246], [-0.26, 14.385, 16.232], [-2.008, 12.064, 16.268], [-2.963, 19.269, 16.372], [-2.372, 16.334, 16.16], [-4.208, 14.126, 16.259], [-5.807, 20.515, 16.182], [-5.38, 17.447, 16.358], [-0.075, 12.373, 18.788], [-0.896, 9.5, 18.788], [2.388, 10.731, 18.788], [-2.538, 14.015, 18.788], [0.746, 15.246, 18.788], [-4.179, 18.53, 18.788], [-5.0, 15.657, 18.788], [-1.717, 16.888, 18.788], [-6.642, 20.172, 18.788], [-3.358, 21.404, 18.788], [1.567, 12.989, 21.244], [0.746, 10.116, 21.244], [-0.075, 7.242, 21.244], [-0.896, 14.631, 21.244], [-1.717, 11.757, 21.244], [-2.538, 19.146, 21.244], [-3.358, 16.273, 21.244], [-4.179, 13.399, 21.244], [-5.0, 20.788, 21.244], [-5.821, 17.914, 21.244]]}, "structure_relaxed_by_DFT": {"cell_angstrom": [[4.105, 4.105, 0.0], [-8.209, 12.314, 0.0], [0.0, 0.0, 26.744]], "elements": ["Ti", "Ti", "Ti", "Ti", "Ti", "Al", "Al", "Al", "Al", "Al", "Ti", "Ti", "Ti", "Ti", "Ti", "Ti", "Ti", "Ti", "Ti", "Ti", "N", "N", "N", "N", "N", "Ti", "Ti", "Ti", "Ti", "Ti", "Al", "Al", "Al", "Al", "Al", "Ti", "Ti", "Ti", "Ti", "Ti", "Ti", "Ti", "Ti", "Ti", "Ti", "N", "N", "N", "N", "N", "Li", "Li", "Li", "Li", "Li", "Li", "Li", "Li", "Li", "Li", "Li", "Li", "Li", "Li", "Li", "Li", "Li", "Li", "Li", "Li", "Li", "Li", "Li", "Li", "Li", "Li", "Li", "Li", "Li", "Li", "Li", "Li", "Li", "Li", "Li", "Li", "Li", "Li", "Li", "Li"], "positions_angstrom": [[-2.052, 10.262, 5.5], [-6.157, 10.262, 5.5], [2.052, 2.053, 5.5], [2.052, 6.157, 5.5], [-2.052, 6.157, 5.5], [-4.104, 8.21, 5.521], [-4.104, 12.315, 5.521], [0.0, 0.001, 5.521], [0.0, 4.105, 5.521], [0.0, 8.21, 5.521], [-2.052, 8.209, 7.528], [-2.052, 12.314, 7.528], [-6.157, 12.314, 7.528], [2.052, 4.105, 7.528], [-2.052, 4.105, 7.528], [-4.105, 10.262, 7.528], [-4.105, 14.366, 7.528], [0.0, 2.052, 7.528], [0.0, 6.157, 7.528], [-4.105, 6.157, 7.528], [-2.052, 10.262, 7.528], [-6.157, 10.262, 7.528], [2.052, 2.052, 7.528], [2.052, 6.157, 7.528], [-2.052, 6.157, 7.528], [-2.052, 10.262, 9.58], [-6.153, 10.255, 9.579], [2.057, 2.042, 9.574], [2.049, 6.17, 9.574], [-2.053, 6.163, 9.58], [-4.104, 8.209, 9.6], [-4.105, 12.307, 9.599], [0.002, -0.003, 9.59], [0.0, 4.109, 9.591], [0.002, 8.216, 9.6], [-2.047, 8.214, 11.546], [-2.055, 12.309, 11.545], [-6.164, 12.305, 11.538], [2.055, 4.106, 11.499], [-2.041, 4.115, 11.542], [-4.107, 10.256, 11.546], [-4.109, 14.358, 11.527], [0.003, 2.054, 11.512], [0.009, 6.166, 11.53], [-4.098, 6.163, 11.545], [-2.05, 10.262, 11.76], [-6.16, 10.254, 11.758], [-6.157, 14.364, 11.748], [2.06, 6.163, 11.747], [-2.044, 6.166, 11.759], [0.006, 12.316, 13.952], [-2.049, 10.267, 13.703], [2.106, 10.29, 13.709], [-2.104, 14.332, 13.706], [-0.035, 16.367, 13.941], [-6.136, 18.522, 13.68], [-4.186, 16.395, 13.899], [-2.058, 18.428, 13.682], [-8.172, 20.574, 13.944], [-4.008, 20.557, 13.907], [2.021, 12.713, 16.201], [0.455, 10.235, 16.226], [0.008, 6.401, 16.192], [-0.408, 14.395, 16.208], [-2.002, 11.95, 16.21], [-2.935, 19.313, 16.285], [-2.454, 16.378, 16.116], [-4.188, 14.087, 16.201], [-5.771, 20.45, 16.122], [-5.382, 17.488, 16.271], [-0.075, 12.37, 18.746], [-0.896, 9.496, 18.746], [2.388, 10.728, 18.746], [-2.538, 14.011, 18.746], [0.746, 15.243, 18.746], [-4.18, 18.527, 18.746], [-5.001, 15.653, 18.746], [-1.717, 16.885, 18.746], [-6.643, 20.168, 18.746], [-3.359, 21.4, 18.746], [1.567, 12.985, 21.202], [0.746, 10.112, 21.202], [-0.075, 7.239, 21.202], [-0.896, 14.627, 21.202], [-1.717, 11.754, 21.202], [-2.538, 19.142, 21.202], [-3.359, 16.269, 21.202], [-4.18, 13.396, 21.202], [-5.001, 20.784, 21.202], [-5.822, 17.911, 21.202]]}, "work_of_adhesion_is_capped": "The calculated work to part is larger than the metal's own work of cohesion, so the work of adhesion is the latter. The work to part is the interface's, and a margin of under about 0.1 J/m² doesn't settle which would break first.", "notes_on_the_results": {"warnings": ["The first layer's atoms have moved sideways against one another by 1.1 Å in rms, so that layer has turned or rearranged under the rest of the film, and the results are for that structure. In PET-MAD this placing takes 1.56 J/m² to part, against a median of 1.51 for all 16.", "Relaxed from where they part, the two sides would give 1.80 J/m². The work to part is less, since a side lies lower when it's relaxed as it was first made."]}, "run_times": ["search of a film's placings with PET-MAD (90 atoms): 123 s on 16 vCPUs (AMD EPYC).", "r²SCAN+rVV10 relaxation of a slab, 5 runs (40 to 90 atoms): 36 to 143 s each on 16 vCPUs (AMD EPYC, Intel Xeon)."]}